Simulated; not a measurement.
{"material": "amorphous Hf₂La₂O₇ on Si₃Ge", "family": "amorphous insulators on silicon, germanium and other cubic channels", "design": {"channel": "Si3Ge", "host": "Hf", "guest": "La", "share": 0.5, "nitrogen": 0}, "what": "one cell of amorphous Hf₂La₂O₇", "formula": "Hf18La18O63", "method": "Quenched from the melt with the learned potential PET-MAD, which also gave the vibrations, and relaxed with its cell in r²SCAN (our DFT code). The gap with vibrations is from one snapshot, so its difference from the gap at rest is noisy. A gap is at Γ. It passes over one filled level for every 20 anions, and up to as many empty ones that are spread over fewer than ten atoms. The optical permittivity is from r²SCAN in VASP.", "check_against_measurements": {"summary": "This method failed its check, against internal photoemission from one group on 12 channels and photoemission from seven groups on silicon. Between channels, a change in the insulator's conduction edge over the channel's valence edge was 0.68 eV off (root mean square), where 0.5 was allowed and predicting no change gives 0.70. A change of insulator was 0.69 eV off for electrons, against 0.64, and 0.87 for holes, against 0.92. Without silica, both were about twice as far off as predicting no change. Against internal photoemission, the conduction edges of insulators other than silica lay 0.5 eV too low on silicon, on average, and 0.5 eV too high on germanium. Barriers for holes were 0.7 eV too high on average, and Al₂O₃'s and HfO₂'s on silicon 0.9 to 2.3 eV too high. Nine of the alloy channels weren't compared, SiGe among them. The channel's gap, which the barrier for electrons subtracts, is unchecked, as are the density, the permittivity and the bonds.", "properties": {}}, "caveats": ["By our own rule, a cell is partly crystallised if its cations' strongest Bragg peak is over half a perfect crystal's. Glassy ones have 0.15 to 0.4 of it, and some lie between.", "The hybrid's gaps of these glasses can miss those of real films by about 2 eV either way. Silica's is 9.9 eV against a measured 8.9 (Afanas'ev and Stesmans, 2000)."], "quench_ps": 13.8, "partly_crystallised": false, "density_g_cm3": 7.095, "optical_permittivity_zz": 3.965, "gap_ev": {"r2scan": 4.035, "hse06": 5.081, "dielectric_dependent_pbe0": 5.845, "dielectric_dependent_pbe0_with_vibrations": 5.703}, "cations": {"Hf": {"anions_around": 5.778, "median_bond_angstrom": 2.081}, "La": {"anions_around": 6.444, "median_bond_angstrom": 2.474}}, "largest_force_left_ev_angstrom": 0.016, "structure_from_learned_potential": {"lattice_angstrom": [[11.629, 0.0, 0.0], [0.0, 11.629, 0.0], [0.0, 0.0, 11.629]], "sites_fractional": [["Hf", 0.0598, 0.0239, 0.0845], ["Hf", 0.2353, 0.0567, 0.2765], ["Hf", 0.575, 0.4581, 0.9104], ["La", 0.0021, 0.5964, 0.6926], ["La", 0.873, 0.575, 0.3795], ["O", 0.0641, 0.1494, 0.7399], ["O", 0.3019, 0.4307, 0.3118], ["Hf", 0.3799, 0.2814, 0.3569], ["O", 0.8444, 0.3624, 0.3757], ["O", 0.6655, 0.3634, 0.5307], ["O", 0.0896, 0.3911, 0.6565], ["O", 0.7068, 0.1862, 0.3316], ["O", 0.281, 0.6449, 0.3742], ["Hf", 0.0145, 0.3113, 0.7996], ["O", 0.2734, 0.9787, 0.798], ["O", 0.4087, 0.4229, 0.7747], ["O", 0.4009, 0.839, 0.0514], ["O", 0.3733, 0.1459, 0.9378], ["La", 0.2634, 0.4369, 0.9916], ["O", 0.4619, 0.4062, 0.0304], ["La", 0.7183, 0.7083, 0.9016], ["O", 0.8665, 0.4824, 0.5683], ["Hf", 0.3975, 0.6086, 0.748], ["O", 0.6478, 0.8785, 0.8227], ["La", 0.0411, 0.304, 0.3235], ["O", 0.5236, 0.3205, 0.2546], ["La", 0.9965, 0.955, 0.7981], ["La", 0.8398, 0.8484, 0.4895], ["O", 0.1225, 0.7602, 0.7852], ["O", 0.2866, 0.5935, 0.882], ["O", 0.3631, 0.9375, 0.3142], ["O", 0.1016, 0.703, 0.1821], ["O", 0.3035, 0.5928, 0.1194], ["O", 0.6024, 0.2937, 0.8413], ["O", 0.6116, 0.9682, 0.3144], ["La", 0.47, 0.9507, 0.8875], ["La", 0.2283, 0.7542, 0.0036], ["O", 0.7072, 0.2111, 0.0522], ["O", 0.5628, 0.0058, 0.0837], ["O", 0.3616, 0.1681, 0.2221], ["La", 0.5118, 0.2501, 0.6646], ["O", 0.3519, 0.3653, 0.5287], ["O", 0.8162, 0.6469, 0.7474], ["O", 0.5702, 0.5855, 0.7899], ["Hf", 0.4774, 0.8954, 0.1959], ["Hf", 0.9528, 0.7837, 0.141], ["La", 0.1343, 0.1138, 0.5543], ["O", 0.8537, 0.304, 0.7306], ["Hf", 0.1863, 0.5548, 0.2449], ["O", 0.1969, 0.9494, 0.1439], ["O", 0.8644, 0.6736, 0.0511], ["Hf", 0.3701, 0.5326, 0.4721], ["O", 0.1935, 0.3166, 0.8457], ["O", 0.7918, 0.0871, 0.837], ["O", 0.9874, 0.7126, 0.5205], ["O", 0.6426, 0.9368, 0.5451], ["O", 0.2225, 0.204, 0.391], ["La", 0.6821, 0.562, 0.6159], ["La", 0.7376, 0.0611, 0.1725], ["La", 0.1485, 0.7965, 0.4261], ["O", 0.1084, 0.4402, 0.1318], ["O", 0.7455, 0.4368, 0.9322], ["O", 0.0572, 0.5045, 0.3529], ["O", 0.9294, 0.2813, 0.9522], ["O", 0.2722, 0.5535, 0.6313], ["Hf", 0.2428, 0.8438, 0.6995], ["La", 0.5059, 0.8029, 0.4663], ["Hf", 0.7659, 0.2495, 0.8934], ["O", 0.5944, 0.599, 0.0162], ["O", 0.7079, 0.5014, 0.2565], ["O", 0.0158, 0.4799, 0.8677], ["O", 0.3104, 0.821, 0.5436], ["O", 0.852, 0.9195, 0.6728], ["O", 0.1046, 0.0889, 0.9393], ["O", 0.1074, 0.9289, 0.6244], ["O", 0.9747, 0.2165, 0.4938], ["O", 0.4743, 0.6321, 0.5792], ["O", 0.5196, 0.491, 0.3996], ["Hf", 0.8363, 0.3049, 0.553], ["Hf", 0.2368, 0.1428, 0.8393], ["Hf", 0.7022, 0.0042, 0.7122], ["La", 0.919, 0.4716, 0.0315], ["O", 0.7143, 0.7008, 0.4822], ["O", 0.3876, 0.7787, 0.7818], ["O", 0.8985, 0.7719, 0.3025], ["O", 0.5405, 0.0705, 0.734], ["O", 0.2967, 0.204, 0.6803], ["O", 0.0377, 0.8605, 0.9985], ["Hf", 0.661, 0.3694, 0.351], ["Hf", 0.6261, 0.0865, 0.4451], ["O", 0.7252, 0.147, 0.5816], ["Hf", 0.2586, 0.3796, 0.6816], ["O", 0.0903, 0.1467, 0.2006], ["La", 0.4993, 0.2126, 0.0789], ["La", 0.5105, 0.5591, 0.1902], ["O", 0.5212, 0.7491, 0.2686], ["O", 0.127, 0.9856, 0.3908], ["O", 0.4847, 0.1764, 0.4634], ["O", 0.9058, 0.9603, 0.1451]]}, "structure_after_r2scan": {"lattice_angstrom": [[11.277, -0.146, -0.102], [-0.146, 11.858, 0.102], [-0.102, 0.102, 11.767]], "sites_fractional": [["Hf", 0.0413, 0.0287, 0.088], ["Hf", 0.2098, 0.0605, 0.2888], ["Hf", 0.5703, 0.4568, 0.9012], ["La", 0.0181, 0.5889, 0.6918], ["La", 0.879, 0.5874, 0.3799], ["O", 0.0625, 0.1523, 0.7547], ["O", 0.2988, 0.4267, 0.3173], ["Hf", 0.3748, 0.2771, 0.3594], ["O", 0.8458, 0.3676, 0.3826], ["O", 0.6636, 0.3662, 0.531], ["O", 0.0922, 0.3901, 0.6629], ["O", 0.7063, 0.1863, 0.3331], ["O", 0.295, 0.6416, 0.3613], ["Hf", 0.019, 0.313, 0.808], ["O", 0.2636, 0.9847, 0.7813], ["O", 0.4233, 0.4301, 0.7652], ["O", 0.3736, 0.8466, 0.0503], ["O", 0.3854, 0.1375, 0.934], ["La", 0.2534, 0.4341, 0.9901], ["O", 0.4618, 0.4018, 0.024], ["La", 0.7274, 0.7123, 0.8954], ["O", 0.8727, 0.4867, 0.5678], ["Hf", 0.4001, 0.6184, 0.7378], ["O", 0.6437, 0.8823, 0.8325], ["La", 0.0373, 0.312, 0.3275], ["O", 0.5191, 0.3236, 0.2594], ["La", 0.9928, 0.9627, 0.8123], ["La", 0.8881, 0.8534, 0.517], ["O", 0.1205, 0.7527, 0.783], ["O", 0.2898, 0.5825, 0.8689], ["O", 0.3336, 0.932, 0.3032], ["O", 0.1096, 0.6914, 0.1669], ["O", 0.3098, 0.5831, 0.1108], ["O", 0.6008, 0.2941, 0.8373], ["O", 0.5925, 0.9714, 0.3201], ["La", 0.4631, 0.9501, 0.8871], ["La", 0.2217, 0.7375, 0.9782], ["O", 0.7019, 0.1996, 0.0501], ["O", 0.5486, 0.0052, 0.089], ["O", 0.3476, 0.1661, 0.2276], ["La", 0.518, 0.2445, 0.6609], ["O", 0.3615, 0.3661, 0.5268], ["O", 0.8279, 0.6382, 0.7514], ["O", 0.5748, 0.5957, 0.7875], ["Hf", 0.4573, 0.8963, 0.1935], ["Hf", 0.9653, 0.7877, 0.1393], ["La", 0.131, 0.1185, 0.5666], ["O", 0.8544, 0.3117, 0.735], ["Hf", 0.1922, 0.5511, 0.2382], ["O", 0.1314, 0.9327, 0.1898], ["O", 0.8694, 0.6755, 0.0562], ["Hf", 0.3772, 0.5317, 0.4663], ["O", 0.2068, 0.313, 0.844], ["O", 0.7941, 0.092, 0.8302], ["O", 0.0129, 0.709, 0.5228], ["O", 0.6564, 0.9412, 0.5426], ["O", 0.2107, 0.204, 0.3959], ["La", 0.6892, 0.5626, 0.6181], ["La", 0.7275, 0.0553, 0.1789], ["La", 0.1661, 0.7977, 0.388], ["O", 0.1059, 0.4318, 0.137], ["O", 0.7447, 0.4283, 0.9343], ["O", 0.0579, 0.5108, 0.3467], ["O", 0.9323, 0.2789, 0.9565], ["O", 0.2758, 0.55, 0.622], ["Hf", 0.228, 0.8477, 0.6872], ["La", 0.5422, 0.7956, 0.4531], ["Hf", 0.7638, 0.2467, 0.8959], ["O", 0.6006, 0.5951, 0.0068], ["O", 0.7171, 0.5005, 0.2499], ["O", 0.036, 0.4757, 0.8808], ["O", 0.2986, 0.82, 0.5396], ["O", 0.8422, 0.9011, 0.6966], ["O", 0.1247, 0.088, 0.9561], ["O", 0.0774, 0.9336, 0.635], ["O", 0.973, 0.2212, 0.5014], ["O", 0.4824, 0.6362, 0.5731], ["O", 0.533, 0.5043, 0.3947], ["Hf", 0.8378, 0.3106, 0.5595], ["Hf", 0.242, 0.1422, 0.8393], ["Hf", 0.6987, 0.0016, 0.7135], ["La", 0.9155, 0.4746, 0.0341], ["O", 0.7317, 0.7085, 0.4867], ["O", 0.3735, 0.7805, 0.7801], ["O", 0.9301, 0.7803, 0.306], ["O", 0.5345, 0.0625, 0.7292], ["O", 0.2999, 0.2084, 0.6787], ["O", 0.0421, 0.8649, 0.9932], ["Hf", 0.6627, 0.3762, 0.3519], ["Hf", 0.6255, 0.0885, 0.4465], ["O", 0.7202, 0.1537, 0.5867], ["Hf", 0.2688, 0.3811, 0.6801], ["O", 0.0684, 0.1465, 0.2058], ["La", 0.4926, 0.2131, 0.0843], ["La", 0.5187, 0.5631, 0.1796], ["O", 0.5232, 0.7549, 0.2534], ["O", 0.1197, 0.9886, 0.4153], ["O", 0.4797, 0.172, 0.4627], ["O", 0.8826, 0.9524, 0.1197]]}, "run_times": ["r²SCAN and HSE06 on the channel's crystal in our DFT code (8 atoms): 120 s on 16 vCPUs (Intel Xeon).", "melt, quench and vibrations of the glass with PET-MAD, 6 runs (99 atoms): 818 to 2,254 s each on 4 vCPUs (AMD EPYC, Intel Xeon).", "r²SCAN relaxation of the glass in our DFT code, 6 runs (99 atoms): 129 to 934 s each on 16 vCPUs (AMD EPYC, Intel Xeon).", "levels of the glass in our DFT code, once with HSE06 and twice with dielectric-dependent PBE0, 6 runs (99 atoms): 466 to 1,230 s each on 16 vCPUs (AMD EPYC, Intel Xeon).", "melt and quench of the insulator on the channel with PET-MAD, 10 runs (214 atoms): 707 to 1,330 s each on 16 vCPUs (AMD EPYC, Intel Xeon).", "r²SCAN relaxation of the stack in our DFT code, 10 runs (214 atoms): 300 to 635 s each on 16 vCPUs (AMD EPYC, Intel Xeon)."]}